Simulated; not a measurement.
{"formula": "ReAl6", "space_group": "Cmcm", "property": "Seebeck coefficient against doping and temperature", "of": {"carriers": "electrons"}, "method": {"name": "Boltzmann equation at a constant relaxation time, on HSE06's bands with spin–orbit coupling, as our own script fitted them to its levels and r²SCAN's", "program": "The DFT code and BoltzTraP2 26.3.1", "known_error": "In our tests on five undoped semimetals at 300 K, it had the wrong sign in two, and missed the measured coefficients by 8 to 79 μV/K, while it gave another, Fe₂VAl, a false gap of about 1 eV. In later tests with the DFT code on ScAs and WSi₂, whose bands overlap by over 1 eV, it had the right signs, and missed their small coefficients by up to 7 μV/K. Our only test on a doped crystal whose bands overlap by over 0.1 eV in r²SCAN was Cu₃SbSe₄, which is really a semiconductor, and there it missed measured coefficients by up to 370 μV/K."}, "notes": ["Each mass is that of one parabolic band with as many electrons and the same conductivity or Seebeck coefficient. Those are of the electrons alone, and count the undoped crystal's own among them.", "The values without an axis are for grains of all orientations side by side.", "While one sign of carrier conducts, the coefficient depends on how the relaxation time changes with energy, and not on its length. The second set of values has scattering in proportion to the density of states, which in doped crystals missed measurements by more, nearly always falling short, and sometimes had the wrong sign. Among undoped semimetals it had the measured sign in CoSi, NbP, NbAs, TaAs and ScAs, but on r²SCAN's bands not in Fe₂VAl.", "Doping only moves the Fermi level in the static crystal's bands, which is crude at 10²¹ per cm³. Phonon drag and polarons are left out, and whether the crystal can be so doped or so heated isn't calculated."], "caution": "Some of these results are doubtful; see the notes after them.", "values": {"seebeck_coefficient_microvolt_per_K": null}, "structure": {"cell": {"a": 7.592, "b": 6.573, "c": 8.99}, "sites": [["Re", "4c", 0, 0.0425, 0.25], ["Al", "8e", 0.1754, 0, 0], ["Al", "8f", 0, 0.3675, 0.1004], ["Al", "8g", 0.1808, 0.7078, 0.25]], "relaxed_in": "r²SCAN", "starting_structure": "a calculated one from the Materials Project"}, "ground_state": {"method": "r²SCAN", "program": "dft", "energy_above_hull_meV_per_atom": 15, "magnetic_order": "none"}, "notes_on_the_results": {"notes": ["The interpolation misses further points by about 15 meV, which is more than our check allows. So the figures are only a guide, and aren't counted as this crystal's values.", "The bands are r²SCAN's, corrected by a fit to HSE06's own levels at 67 k-points. Near the edges the fit misses a point that is left out of it by about 12 meV, on average.", "The bands have an overlap of 1.83 eV, against an overlap of 1.57 eV in r²SCAN with spin–orbit coupling. A narrow gap or an overlap can change much with the method, and these results with it.", "Within 0.3 eV of their bottom, the conduction bands have minima at the zone-boundary point k = (0, 0, 0.5) (one valley) and at a point near k = (0.06, 0.17, 0.5) (2 valleys, 0.01 eV higher). Here k is in the reciprocal axes of the conventional cell. Valleys with a barrier of under 15 meV between them count as one.", "BoltzTraP2 interpolated the bands from 779 k-points that symmetry leaves distinct, and misses further points in and around the overlap by about 15 meV.", "If the real crystal has a gap, even HSE06 may leave it too narrow or closed, since the structure was relaxed without one, which can move the bonds that set it.", "The undoped crystal's own electrons and holes change the coefficient by 10 μV/K or more up to 10²¹ per cm³ at 300 K, up to 10²¹ at 600 K and up to 10²¹ at 900 K, and the second set's often at heavier doping and lower temperature too. Those values, of which some even have their sign reversed, hang on the overlap, and on giving electrons and holes the same relaxation time.", "The undoped values hang on the overlap, and the coefficient above all on the assumption that electrons and holes have the same relaxation time.", "No doping that was calculated gives the coefficient the carriers' own sign, so they have no power factor."]}, "run_times": {"this_property": ["r²SCAN+SOC single point with band energies, 11 runs (14 atoms, 256 k-points): from 15 s (bands at 12 k-points) to 53 s (bands at 127 k-points) on 16 vCPUs (Intel Xeon), summing to 5.9 min.", "Gaussian-process model of a hybrid's correction to the bands, 4 runs: 1 to 2 s each on 4 vCPUs (AMD EPYC), summing to 5 s.", "HSE06+SOC single point with band energies, 3 runs (14 atoms, 32 k-points, light settings): from 54 s (bands at 17 k-points) to 3.4 min (bands at 21 k-points) on 16 vCPUs, summing to 5.5 min.", "BoltzTraP2, band interpolation and Boltzmann transport (14 atoms, 16 bands, 779 irreducible k-points): 24 s on 4 vCPUs (AMD EPYC).", "BoltzTraP2, band interpolation and search for valleys (14 atoms, 16 bands, 779 irreducible k-points): 20 s on 4 vCPUs (AMD EPYC).", "Together these used 3.1 vCPU-hours."]}}